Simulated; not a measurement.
{"formula": "Sc2AgAu4Al", "space_group": "R-3m", "property": "electric field gradients and quadrupole couplings", "method": {"name": "r²SCAN", "program": "dft", "known_error": "These runs use's own PAW data, which differ from the ground state's."}, "notes": ["The gradients are for atoms at rest. Vzz is the tensor's principal value of largest size. A coupling is the size of eQVzz/h, for the isotope's tabulated quadrupole moment Q (Stone, IAEA, INDC(NDS)-0833, 2021). A site's number counts its element's sites in the structure's order.", "Spin–orbit coupling is left out, which can move the gradients at and beside Au. In our tests it moved some heavy elements' by next to nothing, and Bi's in Bi₂Se₃ by over half."], "caution": "Some of these results are doubtful; see the notes after them.", "values": {"sites": {"Sc": {"Vzz_1e21_V_per_m2": 0.29, "asymmetry": 0.0, "isotope": "45Sc", "quadrupole_coupling_size_MHz": 1.52, "highest_NQR_line_MHz": 0.326}, "Ag": {"Vzz_1e21_V_per_m2": -1.26, "asymmetry": 0.0}, "Au1": {"Vzz_1e21_V_per_m2": 3.65, "asymmetry": 0.0, "Vzz_axis": "along c (along its bonds to Ag and Sc)", "isotope": "197Au", "quadrupole_coupling_size_MHz": 48.2, "highest_NQR_line_MHz": 24.1}, "Au2": {"Vzz_1e21_V_per_m2": -7.19, "asymmetry": 0.0, "Vzz_axis": "along c (along its bonds to Al and Sc)", "isotope": "197Au", "quadrupole_coupling_size_MHz": 95.1, "highest_NQR_line_MHz": 47.6}, "Al": {"Vzz_1e21_V_per_m2": -0.6, "asymmetry": 0.0, "isotope": "27Al", "quadrupole_coupling_size_MHz": 2.12, "highest_NQR_line_MHz": 0.635}}}, "structure": {"cell": {"a": 4.653, "c": 22.815}, "sites": [["Sc", "6c", 0, 0, 0.2538], ["Ag", "3a", 0, 0, 0], ["Au", "6c", 0, 0, 0.1306], ["Au", "6c", 0, 0, 0.3821], ["Al", "3b", 0, 0, 0.5]], "relaxed_in": "r²SCAN", "starting_structure": "a calculated one from the Alexandria database"}, "ground_state": {"method": "r²SCAN", "program": "dft", "energy_above_hull_meV_per_atom": 48, "magnetic_order": "none"}, "notes_on_the_results": {"notes": ["By Löwdin's projections in the DFT code, Au1's d orbitals hold 9.63 electrons, and dxy + dx²−y² − (dxz + dyz)/2 − dz² is −0.01, with z along the axis of Vzz; Au2's d orbitals hold 9.64 electrons, and dxy + dx²−y² − (dxz + dyz)/2 − dz² is 0.00, with z along the axis of Vzz. These counts move charge from anions to cations, so they compare only between sites with like neighbours, and to about 0.03 electron. A positive imbalance makes Vzz more positive, but uneven p orbitals, which aren't counted, often outweigh it.", "The gradient at Au1 and Au2 is less sure than the known error says. Those of linear gold(I) were 11 to 38% too small, and those of square-planar gold(III) up to 1.9 mm/s off, most of all where the measured one is near zero.", "At Sc, Ag and Al, a coarser mesh of k-points may change the gradient by up to a quarter, or by 0.04 × 10²¹ V/m² where it is small."]}, "run_times": {"this_property": ["r²SCAN single point with electric field gradients (8 atoms, 2,916 k-points): 63 s on 4 vCPUs (Intel Xeon).", "r²SCAN single point with electric field gradients on a coarser k-mesh as a check (8 atoms, 1,372 k-points): 32 s on 4 vCPUs (Intel Xeon).", "r²SCAN single point (8 atoms, 784 k-points): 22 s on 4 vCPUs (AMD EPYC).", "Together these used 7.8 vCPU-minutes."]}}